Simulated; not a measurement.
{"formula": "V(CO3)2", "space_group": "P2_1/c", "property": "a calculation that gave no result", "of": {"calculation": "magnetocrystalline anisotropy", "settings": {"functional": "r2SCAN", "self-consistent": false}}, "method": {"name": "magnetocrystalline anisotropy, for the crystal as relaxed in r²SCAN+U (U = 1 eV on V)", "program": "dft"}, "notes": ["The remaining notes are on the crystal's structure and ground state.", "r²SCAN+U can choose the wrong magnetic order, or give one to a crystal that really has none.", "A U can give moments to a compound with one d electron that really has none, as it does the metal SrVO₃, and VO₂, whose ions really pair."], "structure": {"cell": {"a": 4.556, "b": 5.454, "c": 9.163, "beta": 120.24}, "sites": [["V", "2a", 0, 0, 0], ["C", "4e", 0.331, 0.2306, 0.8251], ["O", "4e", 0.0717, 0.1941, 0.8376], ["O", "4e", 0.3093, 0.2043, 0.1863], ["O", "4e", 0.3654, 0.7021, 0.5449]], "relaxed_in": "r²SCAN+U (U = 1 eV on V)", "starting_structure": "a calculated one from the Alexandria database"}, "ground_state": {"method": "r²SCAN+U", "program": "dft", "energy_above_hull_meV_per_atom": 53, "magnetic_order": "ferromagnetic"}, "notes_on_the_results": {"notes": ["The anisotropy is not settled, since second variation couldn't be solved, and self-consistent runs alone aren't made for an order of so low a symmetry. The finest k-mesh has 72 points, with a smearing of 0.05 eV."]}, "run_times": {"this_calculation": ["r²SCAN single point with force-theorem magnetic anisotropy, stopped by an error (18 atoms, 60 k-points, spin-polarised): 25 s on 16 vCPUs (AMD EPYC).", "r²SCAN single point, 2 runs (18 atoms, spin-polarised): 37 s (60 k-points) and 42 s (72 k-points) on 4 vCPUs (AMD EPYC).", "pymatgen, Ewald sums of magnetic dipoles: 1 s on 4 vCPUs (Intel Xeon).", "Together these used 12 vCPU-minutes."]}}